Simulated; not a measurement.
{"formula": "UIrS4", "space_group": "P2/m", "property": "a calculation that gave no result", "of": {"calculation": "an absorption spectrum", "settings": {"gap": "HSE06", "wavelength": 589, "thickness": 500}}, "method": {"name": "an absorption spectrum, for the crystal as relaxed in r²SCAN+rVV10", "program": "dft"}, "notes": ["The remaining notes are on the crystal's structure and ground state.", "A partly filled 5f shell has several states in r²SCAN, and a calculation can end in one that is up to 0.1 eV per atom above the lowest, with another gap and another ranking of the magnetic orders.", "The ground state's moments on uranium are the spins alone, without the orbital moments that spin–orbit coupling brings. The real moments on uranium, and their order, may be quite different, or they may vanish.", "With moments on an open 5f shell, the gap in r²SCAN+rVV10 was typically one to two thirds of HSE06's in our tests, both without spin–orbit coupling, which may narrow them.", "With spin–orbit coupling a gap in r²SCAN+rVV10 is usually too narrow, so it needn't be nearer the real one than the gap without.", "r²SCAN+rVV10 can choose the wrong magnetic order, or give one to a crystal that really has none."], "caution": "The crystal's structure or ground state is in some doubt; see the notes after the results.", "structure": {"cell": {"a": 5.791, "b": 3.757, "c": 5.919, "beta": 87.2}, "sites": [["U", "1a", 0, 0, 0], ["Ir", "1e", 0.5, 0.5, 0], ["S", "2m", 0.3636, 0, 0.233], ["S", "2n", 0.1907, 0.5, 0.7407]], "relaxed_in": "r²SCAN+rVV10", "starting_structure": "a calculated one from the Alexandria database"}, "ground_state": {"method": "r²SCAN+rVV10", "program": "dft", "energy_above_hull_meV_per_atom": 72, "magnetic_order": "antiferromagnetic"}, "notes_on_the_results": {"notes": ["The electrons settled in another state when the spectrum was calculated.", "The remaining notes are on the crystal's structure and ground state.", "The crystal's relaxation moved far from the starting structure."]}, "run_times": {"this_calculation": ["r²SCAN+rVV10 single point with independent-particle optics (12 atoms, 160 k-points, 83 empty bands, k·p interpolation between the k-points, spin-polarised): 12 min on 16 vCPUs (Intel Xeon)."]}}